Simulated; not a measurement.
{"formula": "LuAuSi", "space_group": "P-6m2", "property": "orbital make-up of the electronic states", "method": {"name": "r²SCAN, with Löwdin's projections of the states", "program": "our DFT code", "known_error": "In our tests on 61 crystals, our DFT code and VASP agreed within 0.05 eV on a centre and 1 point on a share nine times in ten, but another choice of orbitals often changes a share by 10 to 60% of itself, and typically moves a centre by 0.1 eV, or by 0.3 for an early metal's d and 0.7 for a metal's p."}, "notes": ["Our DFT code projects the states on free atoms' orbitals, made orthogonal by Löwdin's method, and our own script averages over energy, so counts and shares are approximate.", "A shell's centre is the mean energy of the middle 80% of its filled states, over all its element's atoms, and its marks are the means around their 10% and 90% points. Its count includes its share of the bonds, so a formally empty shell has one too.", "Energies are from the Fermi level, and states are counted down to −12 eV, or −17 for Lu 5d and Si 3p. A shell may have gaps between its marks, so its centre is a mean and needn't be a level. Weight in a distant band can pull a mark far out, and the centre too.", "Densities of states are of both spins, and are converged to about 5%, except beside narrow peaks and in dips. Those at the Fermi level are averaged over about 0.1 eV, so beside a steep edge they take in its tail.", "The rest of the states lies in shells that aren't named, such as most elements' outer s, or in no orbital, as between the atoms. Most metals' empty p shells aren't projected on, so their neighbours' counts and shares take in part of that weight.", "The d shell of Lu is wide enough to take in part of the neighbours' states, so its weight in the filled states and at the Fermi level can be too high.", "r²SCAN puts Lu's filled 4f levels too high, so their centre is too shallow.", "These states are calculated without spin–orbit coupling, which would split Au 5d and Lu 4f."], "values": {"filled_shells": {"Lu 5d": {"electrons_per_atom": 2.3, "centre_eV": -3.79, "lower_mark_eV": -8.7, "upper_mark_eV": -1.0}, "Lu 4f": {"electrons_per_atom": 14.0, "centre_eV": -5.66, "lower_mark_eV": -5.8, "upper_mark_eV": -5.6}, "Au 5d": {"electrons_per_atom": 9.5, "centre_eV": -6.3, "lower_mark_eV": -7.4, "upper_mark_eV": -4.6}, "Si 3p": {"electrons_per_atom": 3.1, "centre_eV": -4.04, "lower_mark_eV": -7.4, "upper_mark_eV": -1.5}}, "states_at_the_fermi_level_per_eV_per_atom": 0.14, "mean_states_per_eV_per_atom_in_ranges_from_the_fermi_level": {"−1.5 to 0 eV": 0.26, "−0.3 to 0 eV": 0.061, "0 to 0.3 eV": 0.42, "0 to 1.5 eV": 0.45}, "shares_at_the_fermi_level_percent": {"Lu 5d": 47, "Si 3p": 33, "Au 5d": 11, "the rest": 10}, "states_at_the_fermi_level_per_eV_per_atom_of_its_element": {"Lu 5d": 0.19, "Lu 4f": 0.001, "Au 5d": 0.044, "Si 3p": 0.14}}, "structure": {"cell": {"a": 4.282, "c": 7.175}, "sites": [["Lu", "1a", 0, 0, 0], ["Lu", "1b", 0, 0, 0.5], ["Au", "2h", "1/3", "2/3", 0.2181], ["Si", "2i", "2/3", "1/3", 0.2882]], "relaxed_in": "r²SCAN", "starting_structure": "a measured one from the Crystallography Open Database"}, "ground_state": {"method": "r²SCAN", "program": "our DFT code", "energy_above_hull_meV_per_atom": 0, "magnetic_order": "none"}, "notes_on_the_results": {"notes": ["Within 1.5 eV of the Fermi level the density of states, per eV and atom and averaged over about 0.1 eV, is highest (0.75) at +0.60 eV. It stays above half of that from +0.12 to +1.08 eV. Within 1.5 eV of the Fermi level it is lowest (0.052) at −0.25 eV."]}, "run_times": {"this_property": ["Our DFT code, r²SCAN single point with density of states (6 atoms, 500 k-points, 2,916-point k-mesh for the density of states): 65 s on 4 vCPUs (AMD EPYC)."]}}